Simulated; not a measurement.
{"formula": "ZnInGaTe2Se2", "space_group": "C2", "property": "dielectric response", "method": {"name": "r²SCAN perturbation theory for the field, and r²SCAN+rVV10 finite displacements for the vibrations, at 0 K", "program": "dft", "known_error": "In our tests against measurements, in r²SCAN, electronic permittivities of main-group and closed-shell compounds were typically 4% too high (65 crystals), and static ones under 20 were 4% off (85, mostly measured at room temperature)."}, "notes": ["In our tests on crystals that have gaps under 1.5 eV and no Pb or Bi, the electronic permittivity was up to 40% off.", "The indices and the reflectance, at normal incidence, hold well below the gap and above the vibrations, and the polarisability is by Clausius and Mossotti's relation. A single permittivity is a mean over directions, and the single index and the reflectance follow from the mean electronic permittivity. The principal indices are listed lowest first, and the birefringence is their spread.", "Tensors have x along a and y in the plane of a and b, and a Born tensor is that of the atom at its site's listed position, with a row for each direction of the field.", "The listed frequencies are harmonic, at Γ and transverse, with each degenerate set given once. Stability away from Γ wasn't calculated.", "The static permittivity is for a cell that keeps its shape, so it leaves out any part from a piezoelectric strain.", "The values leave out spin–orbit coupling.", "The remaining notes are on the crystal's structure and ground state.", "The gap in r²SCAN+rVV10 is typically 20 to 30% too narrow, by our tests.", "With spin–orbit coupling a gap in r²SCAN+rVV10 is usually too narrow, so it needn't be nearer the real one than the gap without."], "caution": "Some of these results are doubtful; see the notes after them.", "structure": {"cell": {"a": 8.259, "b": 11.351, "c": 5.954, "beta": 133.82}, "sites": [["Zn", "2a", 0, 0, 0], ["In", "2a", 0, 0.503, 0], ["Ga", "2b", 0, 0.7655, 0.5], ["Te", "4c", 0.2184, 0.1463, 0.4764], ["Se", "4c", 0.2372, 0.8701, 0.9943]], "relaxed_in": "r²SCAN+rVV10", "starting_structure": "a calculated one from the Open Quantum Materials Database"}, "values": {"static_permittivity": 10.9, "electronic_permittivity": 7.8, "ionic_permittivity": 3.09, "refractive_index": 2.79, "principal_refractive_indices": [2.763, 2.795, 2.818], "birefringence": 0.055, "reflectance_below_the_gap": 0.223, "electronic_polarisability_Å3_per_formula_unit": 33.4, "static_permittivity_tensor": [[10.7, 0, 0.1], [0, 10.8, 0], [0.1, 0, 11.1]], "electronic_permittivity_tensor": [[7.92, 0, 0.05], [0, 7.64, 0], [0.05, 0, 7.83]], "born_charges_e": [{"site": "Zn", "mean": 2.1, "tensor": [[2.15, 0, 0.28], [0, 1.99, 0], [-0.45, 0, 2.17]]}, {"site": "In", "mean": 2.82, "tensor": [[2.8, 0, -0.41], [0, 2.74, 0], [0.63, 0, 2.92]]}, {"site": "Ga", "mean": 2.56, "tensor": [[2.43, 0, 0.25], [0, 2.82, 0], [-0.23, 0, 2.43]]}, {"site": "Te", "mean": -1.63, "tensor": [[-1.22, -0.77, 0.03], [-0.49, -1.62, -0.03], [0.09, 0.02, -2.04]]}, {"site": "Se", "mean": -2.12, "tensor": [[-2.47, 0.01, -0.09], [-0.01, -2.15, -0.76], [-0.07, -0.47, -1.72]]}], "infrared_active_frequencies_cm-1": [58, 69, 71, 77, 86, 101, 125, 150, 163, 164, 173, 186, 196, 198, 203, 209, 220, 237], "permittivity_that_each_adds": [0.07, 0.27, 0.06, 0.04, 0.01, 0.11, 0.05, 0.0, 0.11, 0.19, 0.42, 0.08, 0.38, 0.5, 0.32, 0.03, 0.23, 0.21], "other_optical_frequencies_cm-1": [], "highest_polar_longitudinal_frequency_cm-1": 250}, "ground_state": {"method": "r²SCAN+rVV10", "program": "dft", "energy_above_hull_meV_per_atom": 28, "magnetic_order": "none"}, "notes_on_the_results": {"notes": ["The least direct gap is only 1.35 eV in r²SCAN+rVV10, whose gaps are usually too narrow, so the electronic permittivity and the figures that grow with it may be too large. In our tests r²SCAN's ε∞ was 7% above measurement in GaAs, but 29% in Cu₂O, whose band edge has d states.", "Of the 3.09 that the ions add to the mean permittivity, 0.50 comes from the vibration at 198 cm⁻¹ (kinetic energy 61% Se and 27% In), 0.42 from that at 173 cm⁻¹ (47% In and 45% Te) and 0.38 from that at 196 cm⁻¹ (35% Zn, 31% Se and 27% In). The lowest vibration that adds 0.1 or more is at 69 cm⁻¹ (46% Se, 17% In, 16% Te and 16% Ga), and adds 0.27. The polar vibrations' mean frequency, weighted by what each adds and taken over inverse squares, is 138 cm⁻¹. That leaves out those under 69 cm⁻¹, which together add only 0.07.", "The lowest optical vibration's kinetic energy is 49% Te, 24% In, 13% Se and 11% Zn, and the highest one's 59% Ga and 41% Se."]}, "run_times": {"this_property": ["r²SCAN+rVV10 finite-difference Γ-point phonons with their ground state (7 atoms, 128 k-points): 1.7 min on 16 vCPUs (AMD EPYC).", "r²SCAN DFPT permittivity and Born charges with their ground state (7 atoms, 128 k-points, 432-point k-mesh for the density and further k-points of its own for the field's response): 72 s on 16 vCPUs (AMD EPYC).", "Together these used 46 vCPU-minutes."]}}